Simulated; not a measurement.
{"formula": "CaCoN3", "space_group": "C2/m", "property": "surface energy and band edges", "of": {"face": "(1 1 -1)", "termination": "N, with N at 0.41 Å and CaCoN at 0.90 Å beneath it as cut"}, "method": {"name": "r²SCAN on a slab, with HSE06 for the band edges that are marked so", "program": "dft", "known_error": "Magnets with a gap are untested, and on ten faces of other crystals ionisation energies were on average 0.8 eV too low in r²SCAN and 0.4 eV off in HSE06, and up to 1.7 and 1.1 too low."}, "notes": ["The slab was started in the crystal's magnetic order, and no other was tried at the face.", "The moments are sizes, for each element's outermost atoms, however deep those lie. Each is within a sphere whose radius is about 0.4 of its atom's shortest bond, so a change in that bond at the face changes the value by that alone.", "The cut breaks 8.9 Ca–N (2.39 to 2.58 Å) bonds per nm², for the two new faces together.", "The slab's atoms weren't shaken in DFT, so any distortion that orders the orbitals at the face may have been missed. In our tests with a U on six faces whose ions have a choice of orbitals, shaking lowered two surface energies, by 12 and 23%.", "The slab is bare and stoichiometric. A learned potential (PET-OMat) chose its cut and starting positions, from which r²SCAN relaxed it, with its middle held. A reconstruction may have been missed.", "The remaining notes are on the crystal's structure and ground state.", "r²SCAN can choose the wrong magnetic order, or give one to a crystal that really has none."], "caution": "Some of these results are doubtful; see the notes after them.", "values": {"surface_energy_J_per_m2": 0.39, "ionisation_energy_eV": 3.56, "electron_affinity_eV": 3.08, "ionisation_energy_hse06_eV": 3.87, "electron_affinity_hse06_eV": 2.26, "gap_at_face_eV": 0.48, "tensile_surface_stress_averaged_over_directions_N_per_m": -0.2, "outer_atoms_move_out_from_slab_middle_A": {"N": -0.32}, "moment_within_spheres_of_topmost_atoms_μB": {"Co": 1.1}, "their_moment_within_spheres_in_the_crystal_μB": {"Co": 1.19}}, "structure": {"cell": {"a": 11.216, "b": 3.69, "c": 7.451, "beta": 107.27}, "sites": [["Ca", "4i", 0.1752, 0, 0.3034], ["Co", "4i", 0.4557, 0, 0.3474], ["N", "4i", 0.3524, 0, 0.9481], ["N", "4i", 0.3769, 0, 0.5298], ["N", "4i", 0.3906, 0, 0.1108]], "relaxed_in": "r²SCAN", "starting_structure": "a calculated one from the Open Quantum Materials Database", "slab": {"atoms": 120, "thickness_A": 19.6, "surface_cell": {"a": 8.09, "b": 11.81, "gamma": 70.9}}}, "ground_state": {"method": "r²SCAN", "program": "dft", "energy_above_hull_meV_per_atom": 29, "magnetic_order": "antiferromagnetic"}, "notes_on_the_results": {"notes": ["Those differ slightly, which adds to the error of any difference between the runs, and can by itself fail a check.", "The remaining notes are on the crystal's structure and ground state.", "Without a U, the gap in r²SCAN of a compound with moments on an open d shell can be several times too narrow."]}, "run_times": {"this_property": ["The learned potential PET-OMat, first guess at the structure, which DFT may not use (20 atoms): 10 s on 4 vCPUs (AMD EPYC).", "The learned potential PET-OMat, screening and relaxations of candidate slabs, 5 runs: from 13 s (at most 96 atoms) to 9.1 min (at most 96 atoms, 10 faces) on 16 vCPUs, summing to 24 min.", "r²SCAN relaxation in a fixed cell, 8 runs (spin-polarised, cell with vacuum): from 97 s (40 atoms, 12 k-points, 10 steps) to 17 min (120 atoms, 6 k-points, 8 steps) on 16 vCPUs (Intel Xeon), summing to 77 min.", "r²SCAN relaxation in a fixed cell (180 atoms, 10 k-points, spin-polarised, cell with vacuum, 7 steps): 17 min on 32 vCPUs (Intel Xeon).", "r²SCAN single point, 15 runs (spin-polarised): from 9 s (20 atoms, 100 k-points) to 25 min (180 atoms, 24 k-points, cell with vacuum) on 16 vCPUs, summing to 77 min.", "r²SCAN single point with band energies, 4 runs (spin-polarised): from 16 s (20 atoms, 36 k-points, bands at 1 k-point) to 4.1 min (60 atoms, 20 k-points, bands at 29 k-points, cell with vacuum) on 16 vCPUs, summing to 8.3 min.", "HSE06 single point with band energies (20 atoms, 36 k-points, bands at 6 k-points, spin-polarised): 83 s on 16 vCPUs (Intel Xeon).", "HSE06 single point, 2 runs (spin-polarised, cell with vacuum): 7.3 min (40 atoms, 9 k-points) and 8.4 min (80 atoms, 4 k-points) on 16 vCPUs (Intel Xeon).", "HSE06 single point (120 atoms, 3 k-points, spin-polarised, cell with vacuum): 27 min on 32 vCPUs (Intel Xeon).", "r²SCAN relaxation in a fixed cell (120 atoms, 6 k-points, spin-polarised, cell with vacuum, 10 steps): 3.9 h on 16 vCPUs (Intel Xeon).", "HSE06 single point, with its SCF unconverged, 2 runs (120 atoms, 3 k-points, spin-polarised, cell with vacuum): 49 to 85 min each on 32 vCPUs (Intel Xeon).", "Together these used 212 vCPU-hours.", "These runs were for 4 cuts of its faces together."]}}